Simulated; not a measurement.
{"formula": "Hf2Rh2BiSb", "space_group": "Pm", "property": "effective masses", "method": {"name": "r²SCAN without spin–orbit coupling or phonons, as the bare bands' conductivity masses, averaged over each edge's carriers at 300 K", "program": "The DFT code and BoltzTraP2 26.3.1", "known_error": "We have no test on the edges of a gap that may lie between d levels, whose masses depend strongly on the functional."}, "notes": ["A carrier's mass is the harmonic mean over directions.", "The distance to the next band is the least at one k-point, among the states within 0.1 eV of the edge.", "Spin–orbit coupling on its heavy atoms can change the masses markedly.", "Coordinates of k are in the reciprocal axes of the conventional cell."], "caution": "Some of these results are doubtful; see the notes after them.", "structure": {"cell": {"a": 10.949, "b": 4.468, "c": 10.958, "beta": 109.5}, "sites": [["Hf", "1a", 0, 0, 0], ["Hf", "1a", 0.2468, 0, 0.751], ["Hf", "1a", 0.4976, 0, 0.4944], ["Hf", "1a", 0.7496, 0, 0.2485], ["Hf", "1b", 0.1235, 0.5, 0.37], ["Hf", "1b", 0.3721, 0.5, 0.124], ["Hf", "1b", 0.6257, 0.5, 0.8756], ["Hf", "1b", 0.8727, 0.5, 0.6235], ["Rh", "1a", 0.2449, 0, 0.9994], ["Rh", "1a", 0.4989, 0, 0.749], ["Rh", "1a", 0.7439, 0, 0.4939], ["Rh", "1a", 1.0001, 0, 0.2451], ["Rh", "1b", 0.1222, 0.5, 0.6282], ["Rh", "1b", 0.3725, 0.5, 0.3676], ["Rh", "1b", 0.6284, 0.5, 0.1277], ["Rh", "1b", 0.8774, 0.5, 0.8776], ["Bi", "1a", 0.4984, 0, 0.9996], ["Bi", "1a", 0.7489, 0, 0.7482], ["Bi", "1a", 0.9984, 0, 0.4976], ["Bi", "1b", 0.3727, 0.5, 0.6222], ["Sb", "1a", 0.2485, 0, 0.2478], ["Sb", "1b", 0.1233, 0.5, 0.8747], ["Sb", "1b", 0.6232, 0.5, 0.3725], ["Sb", "1b", 0.8745, 0.5, 0.1239]], "relaxed_in": "r²SCAN", "starting_structure": "a calculated one from the Open Quantum Materials Database"}, "values": {"electron_mass_mₑ": 1.1, "electron_masses_by_direction_mₑ": {"along b": 1.1, "along [10−1]": 1.1, "along [101]": 1.2}, "electron_density_of_states_mass_mₑ": 3.8, "effective_density_of_conduction_states_at_300_K_per_cm3": 1.9e+20, "conduction_bottom_at": "Γ", "distance_to_the_next_conduction_band_eV": 0.0, "hole_mass_mₑ": 0.48, "hole_masses_by_direction_mₑ": {"along b": 0.43, "at 9° from the normal to the bc plane": 0.47, "at 9° from c": 0.54}, "hole_density_of_states_mass_mₑ": 1.4, "effective_density_of_valence_states_at_300_K_per_cm3": 4e+19, "valence_top_at": "Γ", "distance_to_the_next_valence_band_eV": 0.0}, "ground_state": {"method": "r²SCAN", "program": "dft", "energy_above_hull_meV_per_atom": 1, "magnetic_order": "none"}, "notes_on_the_results": {"notes": ["Two bands meet at the valence top, to within 5 meV.", "With spin–orbit coupling the conduction bottom is at a point near k = (0.08, 0.5, −0.08), so the electrons' masses may differ from these.", "The remaining notes are on the crystal's structure and ground state.", "Without spin–orbit coupling, a narrow gap in r²SCAN of a compound of Sb, Te, Hg or Tl can be too wide as well as too narrow."]}, "run_times": {"this_property": ["r²SCAN single point with band energies, 6 runs (24 atoms, 24 k-points): from 36 s (bands at 39 k-points) to 4.4 min (bands at 320 k-points) on 16 vCPUs (AMD EPYC), summing to 18 min.", "BoltzTraP2, band interpolation and Boltzmann transport (24 atoms, 10 bands, 804 irreducible k-points): 29 s on 4 vCPUs (AMD EPYC).", "Together these used 4.8 vCPU-hours."]}}